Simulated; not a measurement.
{"material": "amorphous Ta₀.₉Be₀.₁O₁.₄₃N₀.₆₁ on 4H-SiC", "family": "amorphous insulators on GaN and silicon carbide", "design": {"channel": "4H-SiC", "host": "Ta", "guest": "Be", "share": 0.1, "nitrogen": 0.3}, "what": "one cell of amorphous Ta₀.₉Be₀.₁O₁.₄₃N₀.₆₁", "formula": "Be3Ta30N20O48", "method": "Quenched from the melt with the learned potential PET-MAD, which also gave the vibrations, and relaxed with its cell in r²SCAN (our DFT code). The gap with vibrations is from one snapshot, so its difference from the gap at rest is noisy. A gap is at Γ. It passes over one filled level for every 20 anions, and up to as many empty ones that are spread over fewer than ten atoms. The optical permittivity is from r²SCAN in VASP.", "check_against_measurements": {"summary": "Barriers for holes were compared with 18 photoemission values from three groups, mostly of simple oxides on GaN. A change of insulator within one group's values was 0.63 eV off, against 1.03 eV for predicting no change, but among the metal oxides alone it was hardly better than predicting no change. Barriers for electrons failed the same check (1.6 eV off, no better than no change), and oxynitrides, the interface's own dipole and the other properties are unchecked.", "properties": {"barrier for holes": {"bar": "missed, with an error in a change of 0.63 eV, where 0.5 was allowed and predicting no change gives 1.03", "least_change_taken_as_resolved": "0.65 eV"}}, "failed": {"barrier for electrons": "an error in a change of 1.63 eV, against a bar of 0.50 and 1.60 for predicting no change"}}, "known_limit": "Against 12 measured cases on GaN and SiC, ten of this method's conduction edges were within about 0.8 eV, as often high as low. MgO's was about 3 eV too low, and that of an oxide of Al and Ti 1.5 eV too high. So a change in the barrier for electrons between insulators was no better than predicting none.", "caveats": ["By our own rule, a cell is partly crystallised if its cations' strongest Bragg peak is over half a perfect crystal's. Glassy ones have 0.15 to 0.4 of it, and some lie between.", "The hybrid's gaps of these glasses can miss those of real films by about 2 eV either way. Silica's is 9.9 eV against a measured 8.9 (Afanas'ev and Stesmans, 2000), and MgO's barriers on GaN are 2.3 eV for holes and 0.1 for electrons, against a measured 1.2 and 2.8 (Supardan and colleagues, 2019)."], "quench_ps": 13.8, "partly_crystallised": false, "density_g_cm3": 7.123, "optical_permittivity_zz": 4.712, "gap_ev": {"r2scan": 2.717, "hse06": 3.499, "dielectric_dependent_pbe0": 3.955, "dielectric_dependent_pbe0_with_vibrations": 3.893}, "cations": {"Be": {"anions_around": 3.667, "median_bond_angstrom": 1.655}, "Ta": {"anions_around": 5.233, "median_bond_angstrom": 1.96}}, "largest_force_left_ev_angstrom": 0.047, "structure_from_learned_potential": {"lattice_angstrom": [[11.477, 0.0, 0.0], [0.0, 11.477, 0.0], [0.0, 0.0, 11.477]], "sites_fractional": [["O", 0.6012, 0.3099, 0.4329], ["Ta", 0.5009, 0.8112, 0.394], ["Ta", 0.6954, 0.244, 0.832], ["O", 0.7819, 0.4531, 0.3704], ["Ta", 0.3998, 0.6068, 0.6113], ["N", 0.5995, 0.8678, 0.8736], ["O", 0.8114, 0.5183, 0.0588], ["Ta", 0.5076, 0.1672, 0.3669], ["O", 0.565, 0.9766, 0.3963], ["O", 0.0125, 0.6703, 0.6875], ["Ta", 0.6853, 0.0202, 0.947], ["N", 0.3997, 0.4176, 0.564], ["O", 0.1185, 0.8159, 0.483], ["O", 0.7244, 0.0091, 0.5789], ["O", 0.4838, 0.4714, 0.0863], ["Ta", 0.3103, 0.7433, 0.1434], ["O", 0.4107, 0.7089, 0.8701], ["O", 0.6495, 0.3384, 0.6869], ["Ta", 0.2442, 0.1681, 0.3235], ["O", 0.2828, 0.5975, 0.0585], ["N", 0.0117, 0.4297, 0.7835], ["Ta", 0.7525, 0.2866, 0.3172], ["N", 0.8128, 0.9596, 0.8354], ["O", 0.0179, 0.0808, 0.4977], ["N", 0.5288, 0.9159, 0.6294], ["O", 0.9849, 0.6341, 0.9406], ["O", 0.6084, 0.6049, 0.9721], ["O", 0.9552, 0.0329, 0.2027], ["O", 0.8113, 0.171, 0.4293], ["O", 0.0835, 0.0559, 0.0248], ["Ta", 0.2377, 0.86, 0.3766], ["Ta", 0.9827, 0.7407, 0.5464], ["Ta", 0.6745, 0.8969, 0.7215], ["N", 0.0109, 0.8163, 0.1123], ["O", 0.6578, 0.5932, 0.2096], ["N", 0.269, 0.8654, 0.0401], ["O", 0.7131, 0.7478, 0.6895], ["Ta", 0.1423, 0.1399, 0.5977], ["O", 0.757, 0.1707, 0.9743], ["Ta", 0.4501, 0.8705, 0.9484], ["O", 0.8405, 0.6714, 0.4989], ["O", 0.3842, 0.2854, 0.3487], ["N", 0.2121, 0.2374, 0.4734], ["N", 0.1393, 0.2259, 0.2112], ["Ta", 0.4183, 0.5768, 0.9652], ["Ta", 0.7601, 0.6166, 0.3644], ["N", 0.2435, 0.0209, 0.6221], ["O", 0.0446, 0.606, 0.4476], ["Ta", 0.9162, 0.6398, 0.0906], ["Ta", 0.3633, 0.9098, 0.6663], ["O", 0.7797, 0.551, 0.7678], ["Ta", 0.8734, 0.8855, 0.1919], ["Ta", 0.605, 0.9955, 0.1974], ["O", 0.2374, 0.4637, 0.3671], ["Ta", 0.1086, 0.9, 0.0078], ["O", 0.6125, 0.8265, 0.2402], ["O", 0.0666, 0.8711, 0.8505], ["Ta", 0.1283, 0.57, 0.3173], ["O", 0.8645, 0.7007, 0.267], ["O", 0.6288, 0.6965, 0.4169], ["N", 0.4668, 0.7407, 0.0764], ["N", 0.0231, 0.1129, 0.7373], ["N", 0.62, 0.1016, 0.8093], ["Ta", 0.0066, 0.1771, 0.1345], ["Ta", 0.5271, 0.3032, 0.5921], ["O", 0.8504, 0.2576, 0.7785], ["O", 0.6743, 0.3544, 0.1854], ["Be", 0.5866, 0.0133, 0.5388], ["O", 0.885, 0.2609, 0.2209], ["Ta", 0.6375, 0.714, 0.1028], ["Ta", 0.3086, 0.3811, 0.7219], ["O", 0.0059, 0.2619, 0.9834], ["Be", 0.3062, 0.3662, 0.4368], ["Ta", 0.0078, 0.268, 0.821], ["Ta", 0.9373, 0.5689, 0.7962], ["N", 0.6372, 0.1549, 0.2643], ["N", 0.1956, 0.7169, 0.2793], ["N", 0.9263, 0.8937, 0.6069], ["O", 0.1764, 0.2758, 0.7246], ["Ta", 0.6449, 0.4516, 0.0625], ["O", 0.4243, 0.2605, 0.7207], ["N", 0.3875, 0.8245, 0.2777], ["Ta", 0.9587, 0.9597, 0.7595], ["N", 0.7487, 0.9817, 0.1201], ["N", 0.7936, 0.7653, 0.072], ["O", 0.8503, 0.9131, 0.3636], ["O", 0.0261, 0.5498, 0.1869], ["Be", 0.6737, 0.6223, 0.7179], ["O", 0.3646, 0.9459, 0.8275], ["O", 0.3685, 0.4527, 0.8609], ["O", 0.3635, 0.8885, 0.481], ["O", 0.1872, 0.0046, 0.3268], ["O", 0.4175, 0.6712, 0.464], ["O", 0.3932, 0.0848, 0.2802], ["O", 0.3253, 0.751, 0.6618], ["Ta", 0.8647, 0.0229, 0.4823], ["O", 0.5146, 0.1387, 0.5367], ["O", 0.2586, 0.5335, 0.6755], ["N", 0.5262, 0.9975, 0.0504], ["O", 0.5435, 0.5933, 0.6826], ["O", 0.626, 0.3592, 0.9311]]}, "structure_after_r2scan": {"lattice_angstrom": [[11.481, -0.173, -0.074], [-0.173, 11.34, -0.138], [-0.074, -0.138, 11.649]], "sites_fractional": [["O", 0.6031, 0.3116, 0.4336], ["Ta", 0.5023, 0.8131, 0.395], ["Ta", 0.6929, 0.2429, 0.8316], ["O", 0.7819, 0.4542, 0.3654], ["Ta", 0.4033, 0.6083, 0.6104], ["N", 0.5985, 0.8642, 0.8686], ["O", 0.8051, 0.5165, 0.0557], ["Ta", 0.508, 0.166, 0.368], ["O", 0.5677, 0.9798, 0.3992], ["O", 0.0159, 0.6722, 0.6857], ["Ta", 0.687, 0.0181, 0.9473], ["N", 0.4023, 0.422, 0.5617], ["O", 0.1215, 0.8175, 0.4834], ["O", 0.7259, 0.0148, 0.5824], ["O", 0.4781, 0.4662, 0.0869], ["Ta", 0.3092, 0.7443, 0.1425], ["O", 0.4086, 0.6997, 0.869], ["O", 0.6518, 0.3362, 0.6895], ["Ta", 0.243, 0.1714, 0.3304], ["O", 0.2779, 0.594, 0.0598], ["N", 0.0117, 0.4305, 0.7842], ["Ta", 0.7547, 0.2856, 0.3136], ["N", 0.8157, 0.9597, 0.8357], ["O", 0.0166, 0.0838, 0.5], ["N", 0.5297, 0.9185, 0.6269], ["O", 0.9816, 0.6344, 0.9424], ["O", 0.602, 0.6002, 0.975], ["O", 0.9577, 0.0355, 0.202], ["O", 0.8112, 0.1723, 0.4261], ["O", 0.089, 0.0572, 0.0306], ["Ta", 0.2379, 0.8616, 0.378], ["Ta", 0.9857, 0.7402, 0.5468], ["Ta", 0.6738, 0.9013, 0.7199], ["N", 0.01, 0.8166, 0.1117], ["O", 0.6556, 0.5909, 0.2088], ["N", 0.2684, 0.8631, 0.0395], ["O", 0.7136, 0.7519, 0.6855], ["Ta", 0.1429, 0.1416, 0.6022], ["O", 0.7514, 0.1736, 0.9759], ["Ta", 0.4496, 0.8606, 0.9401], ["O", 0.8416, 0.6702, 0.4973], ["O", 0.3847, 0.2864, 0.3534], ["N", 0.2124, 0.2388, 0.4802], ["N", 0.1398, 0.2311, 0.2184], ["Ta", 0.4141, 0.5715, 0.9713], ["Ta", 0.7604, 0.619, 0.361], ["N", 0.2416, 0.0212, 0.6233], ["O", 0.0434, 0.6058, 0.4417], ["Ta", 0.9164, 0.637, 0.0913], ["Ta", 0.3639, 0.9133, 0.6635], ["O", 0.7827, 0.5551, 0.7642], ["Ta", 0.8744, 0.8861, 0.1924], ["Ta", 0.608, 0.993, 0.1923], ["O", 0.2362, 0.4645, 0.3695], ["Ta", 0.1086, 0.8999, 0.0077], ["O", 0.6138, 0.8261, 0.2393], ["O", 0.0652, 0.8703, 0.8515], ["Ta", 0.1271, 0.5668, 0.3156], ["O", 0.8668, 0.7027, 0.2663], ["O", 0.6316, 0.7009, 0.4131], ["N", 0.4643, 0.7393, 0.0761], ["N", 0.0236, 0.1125, 0.7385], ["N", 0.6219, 0.094, 0.8073], ["Ta", 0.0097, 0.1808, 0.135], ["Ta", 0.5295, 0.3085, 0.5896], ["O", 0.8498, 0.2526, 0.7854], ["O", 0.6727, 0.3519, 0.1841], ["Be", 0.588, 0.0175, 0.5398], ["O", 0.8847, 0.2615, 0.22], ["Ta", 0.6361, 0.7112, 0.1045], ["Ta", 0.3094, 0.3812, 0.7198], ["O", 0.0092, 0.2626, 0.9851], ["Be", 0.3119, 0.3747, 0.4398], ["Ta", 0.008, 0.2687, 0.8245], ["Ta", 0.9401, 0.572, 0.7947], ["N", 0.6336, 0.1545, 0.2636], ["N", 0.1957, 0.7163, 0.2787], ["N", 0.9258, 0.8931, 0.6044], ["O", 0.1745, 0.2772, 0.7285], ["Ta", 0.6396, 0.4461, 0.0641], ["O", 0.4235, 0.2615, 0.7109], ["N", 0.3889, 0.8254, 0.2794], ["Ta", 0.9596, 0.9564, 0.759], ["N", 0.7512, 0.9827, 0.119], ["N", 0.7923, 0.7634, 0.0755], ["O", 0.8473, 0.9178, 0.3612], ["O", 0.022, 0.5467, 0.185], ["Be", 0.6777, 0.624, 0.7143], ["O", 0.3638, 0.9404, 0.8258], ["O", 0.3648, 0.4466, 0.8625], ["O", 0.3651, 0.8904, 0.4814], ["O", 0.1835, 0.0054, 0.3313], ["O", 0.4205, 0.6715, 0.4659], ["O", 0.3883, 0.0826, 0.285], ["O", 0.3256, 0.7529, 0.6597], ["Ta", 0.8628, 0.0262, 0.4834], ["O", 0.5146, 0.1407, 0.5365], ["O", 0.2623, 0.5331, 0.6761], ["N", 0.5304, 0.9921, 0.0467], ["O", 0.5469, 0.5934, 0.681], ["O", 0.6182, 0.3532, 0.9313]]}, "run_times": ["r²SCAN and HSE06 on the channel's crystal in our DFT code (8 atoms): 8 s on 16 vCPUs (Intel Xeon).", "melt, quench and vibrations of the glass with PET-MAD, 6 runs (101 atoms): 1,481 to 1,685 s each on 4 vCPUs (AMD EPYC).", "r²SCAN relaxation of the glass in our DFT code, 6 runs (101 atoms): 166 to 903 s each on 16 vCPUs (Intel Xeon).", "levels of the glass in our DFT code, once with HSE06 and twice with dielectric-dependent PBE0, 6 runs (101 atoms): 319 to 426 s each on 16 vCPUs (Intel Xeon).", "melt and quench of the insulator on the channel with PET-MAD, 10 runs (276 atoms): 1,083 to 1,763 s each on 16 vCPUs (AMD EPYC).", "r²SCAN relaxation of the stack in our DFT code, 10 runs (372 atoms): 235 to 681 s each on 16 vCPUs (Intel Xeon)."]}